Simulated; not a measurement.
{"formula": "BaSrCeZrO6", "space_group": "P-1", "property": "spin–orbit splittings at the band edges", "method": {"name": "r²SCAN with spin–orbit coupling", "program": "dft", "known_error": "In our tests on 11 semiconductors with no atom heavier than tellurium, r²SCAN's split-off energies were typically 5% under the measured ones (in Carrier and Wei, arXiv:cond-mat/0403409), while its gaps are usually too narrow, and its spin splittings have had only one test against measurement (Sakano et al., arXiv:1205.3005)."}, "notes": ["The bands, and so the gap, were made self-consistent with spin–orbit coupling, with no atom moved.", "The crystal has an inversion, which with time reversal keeps every level twofold, so no band's spins are split.", "Coordinates of k are in the reciprocal axes of the conventional cell.", "The remaining notes are on the crystal's structure and ground state.", "The gap in r²SCAN is typically 20 to 30% too narrow, by our tests."], "caution": "The crystal's structure or ground state is in some doubt; see the notes after the results.", "structure": {"cell": {"a": 6.021, "b": 6.04, "c": 8.517, "alpha": 90.22, "beta": 90.17, "gamma": 89.8}, "sites": [["Ba", "2i", 0.0056, 0.5212, 0.75], ["Sr", "2i", 0.4943, 0.0296, 0.7511], ["Ce", "1a", 0, 0, 0], ["Ce", "1h", 0.5, 0.5, 0.5], ["Zr", "1b", 0, 0, 0.5], ["Zr", "1e", 0.5, 0.5, 0], ["O", "2i", 0.0827, -0.0045, 0.2584], ["O", "2i", 0.2112, 0.2734, 0.5309], ["O", "2i", 0.2254, 0.2902, 0.9713], ["O", "2i", 0.2758, 0.7929, 0.5489], ["O", "2i", 0.2972, 0.7804, 0.9526], ["O", "2i", 0.436, 0.5412, 0.2415]], "relaxed_in": "r²SCAN", "starting_structure": "a calculated one from the Materials Project"}, "values": {"r²SCAN_gap_without_the_coupling_eV": 2.63, "r²SCAN_gap_with_the_coupling_eV": 2.54, "valence_top_at": "near k = (0.48, −0.46, 0.38)", "conduction_bottom_at": "zone-boundary point k = (0.5, 0, −0.5)", "valence_spin_splitting_meV": 0, "valence_spin_splitting_coefficient_α_eV_Å": 0, "conduction_spin_splitting_meV": 0, "conduction_spin_splitting_coefficient_α_eV_Å": 0}, "ground_state": {"method": "r²SCAN", "program": "dft", "energy_above_hull_meV_per_atom": 37, "magnetic_order": "none"}, "notes_on_the_results": {"notes": ["Without the coupling, neither edge is a threefold level that lies clear of the other bands, so no split-off energy is given.", "The remaining notes are on the crystal's structure and ground state.", "Learned potentials relaxed some other structures of this formula and put them higher, and DFT didn't calculate them, so one may still be lower."]}, "run_times": {"this_property": ["r²SCAN+SOC single point with band energies (20 atoms, 36 k-points, with a search for the band edges over many further k-points): 39 s on 16 vCPUs (Intel Xeon)."]}}